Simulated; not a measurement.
{"formula": "BaYF5", "space_group": "P-1", "property": "electric field gradients and quadrupole couplings", "method": {"name": "r²SCAN", "program": "dft", "known_error": "In our tests on 74 crystals, 83 quadrupole couplings of various elements lay typically 10% from the measured ones, and within 25% four times in five, though small ones can be far off."}, "notes": ["The gradients are for atoms at rest. Vzz is the tensor's principal value of largest size. A coupling is the size of eQVzz/h, for the isotope's tabulated quadrupole moment Q (Stone, IAEA, INDC(NDS)-0833, 2021). A site's number counts its element's sites in the structure's order.", "The remaining notes are on the crystal's structure and ground state.", "The gap of a halide in r²SCAN is typically 25 to 35% too narrow, by our tests."], "caution": "Some of these results are doubtful; see the notes after them.", "values": {"sites": {"Ba1": {"Vzz_1e21_V_per_m2": -6.39, "asymmetry": 0.21, "Vzz_axis": "at 17° to its shortest bond (to F)", "isotope": "137Ba", "quadrupole_coupling_size_MHz": 36.4, "highest_NQR_line_MHz": 18.4}, "Ba2": {"Vzz_1e21_V_per_m2": 10.1, "asymmetry": 0.64, "Vzz_axis": "at 81° to its shortest bond (to F)", "isotope": "137Ba", "quadrupole_coupling_size_MHz": 57.9, "highest_NQR_line_MHz": 30.9}, "Ba3": {"Vzz_1e21_V_per_m2": 11.3, "asymmetry": 0.13, "Vzz_axis": "at 87° to its shortest bond (to F)", "isotope": "137Ba", "quadrupole_coupling_size_MHz": 64.3, "highest_NQR_line_MHz": 32.2}, "Y1": {"Vzz_1e21_V_per_m2": -5.56, "asymmetry": 0.17}, "Y2": {"Vzz_1e21_V_per_m2": -8.45, "asymmetry": 0.34}, "Y3": {"Vzz_1e21_V_per_m2": -5.79, "asymmetry": 0.71}, "F1": {"Vzz_1e21_V_per_m2": -2.09, "asymmetry": 0.82}, "F2": {"Vzz_1e21_V_per_m2": 1.66, "asymmetry": 0.85}, "F3": {"Vzz_1e21_V_per_m2": 2.09, "asymmetry": 0.8}, "F4": {"Vzz_1e21_V_per_m2": 2.67, "asymmetry": 0.65}, "F5": {"Vzz_1e21_V_per_m2": 2.28, "asymmetry": 0.78}, "F6": {"Vzz_1e21_V_per_m2": 2.81, "asymmetry": 0.57}, "F7": {"Vzz_1e21_V_per_m2": -2.8, "asymmetry": 0.79}, "F8": {"Vzz_1e21_V_per_m2": 3.19, "asymmetry": 0.5}, "F9": {"Vzz_1e21_V_per_m2": 4.01, "asymmetry": 0.5}, "F10": {"Vzz_1e21_V_per_m2": 2.3, "asymmetry": 0.94}, "F11": {"Vzz_1e21_V_per_m2": 3.05, "asymmetry": 0.62}, "F12": {"Vzz_1e21_V_per_m2": 2.87, "asymmetry": 0.48}, "F13": {"Vzz_1e21_V_per_m2": 3.95, "asymmetry": 0.28}, "F14": {"Vzz_1e21_V_per_m2": 2.92, "asymmetry": 0.6}, "F15": {"Vzz_1e21_V_per_m2": 1.67, "asymmetry": 0.84}}}, "structure": {"cell": {"a": 7.5, "b": 8.453, "c": 10.826, "alpha": 77.43, "beta": 74.61, "gamma": 71.05}, "sites": [["Ba", "2i", 0.2068, 0.0188, 0.2717], ["Ba", "2i", 0.2667, 0.6606, 0.571], ["Ba", "2i", 0.2853, 0.2831, 0.9065], ["Y", "2i", 0.2179, 0.5134, 0.2427], ["Y", "2i", 0.2363, 0.8352, 0.9239], ["Y", "2i", 0.27, 0.1757, 0.569], ["F", "2i", 0.096, 0.7286, 0.3655], ["F", "2i", 0.1088, 0.0514, 0.0437], ["F", "2i", 0.1031, 0.6394, 0.057], ["F", "2i", 0.1187, 0.411, 0.6933], ["F", "2i", 0.1196, 0.2977, 0.396], ["F", "2i", 0.1289, 0.7617, 0.784], ["F", "2i", 0.1574, 0.9829, 0.5374], ["F", "2i", 0.2057, 0.3225, 0.1436], ["F", "2i", 0.182, 0.0743, 0.7773], ["F", "2i", 0.3434, 0.7361, 0.1267], ["F", "2i", 0.3629, 0.425, 0.4218], ["F", "2i", 0.4913, 0.0843, 0.3906], ["F", "2i", 0.4693, 0.6018, 0.8493], ["F", "2i", 0.4766, 0.945, 0.8983], ["F", "2i", 0.4905, 0.2412, 0.6449]], "relaxed_in": "r²SCAN", "starting_structure": "a calculated one from the Alexandria database"}, "ground_state": {"method": "r²SCAN", "program": "dft", "energy_above_hull_meV_per_atom": 38, "magnetic_order": "none"}, "notes_on_the_results": {"notes": ["Where the asymmetry is near 1, Vzz's sign and axis say little.", "The remaining notes are on the crystal's structure and ground state.", "The crystal's relaxation moved far from the starting structure.", "Another structure of this formula, one from the Materials Project in space group C2/c, lies 30 meV per atom below the crystal."]}, "run_times": {"this_property": ["r²SCAN single point with electric field gradients (42 atoms, 60 k-points): 39 s on 16 vCPUs (Intel Xeon)."]}}